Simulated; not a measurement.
{"formula": "Y6AgGe2S14", "space_group": "P1", "property": "effective masses", "method": {"name": "r²SCAN without spin–orbit coupling or phonons, as the bare bands' conductivity masses, averaged over each edge's carriers at 300 K", "program": "The DFT code and BoltzTraP2 26.3.1"}, "notes": ["A carrier's mass is the harmonic mean over directions.", "The distance to the next band is the least at one k-point, among the states within 0.1 eV of the edge.", "The moments are held in their order, which a real crystal may have lost at 300 K. Another order, even of nearly the same energy, can halve or double a heavy mass.", "The remaining notes are on the crystal's structure and ground state.", "r²SCAN can choose the wrong magnetic order, or give one to a crystal that really has none."], "caution": "Some of these results are doubtful; see the notes after them.", "structure": {"cell": {"a": 5.81, "b": 9.755, "c": 9.868, "alpha": 60.74, "beta": 89.52, "gamma": 89.94}, "sites": [["Ag", "1a", 0, 0, 0], ["Y", "1a", 0.2899, 0.6461, 0.1331], ["Y", "1a", 0.2934, 0.1322, 0.219], ["Y", "1a", 0.2959, 0.2247, 0.6342], ["Y", "1a", 0.7895, 0.3577, 0.8617], ["Y", "1a", 0.7907, 0.8687, 0.7747], ["Y", "1a", 0.7949, 0.7736, 0.3613], ["Ge", "1a", 0.3698, 0.6699, 0.6651], ["Ge", "1a", 0.876, 0.3319, 0.3313], ["S", "1a", 0.0352, 0.4809, 0.4182], ["S", "1a", 0.0361, 0.0973, 0.4743], ["S", "1a", 0.0364, 0.4204, 0.098], ["S", "1a", 0.2395, 0.2525, 0.8964], ["S", "1a", 0.2399, 0.9029, 0.8441], ["S", "1a", 0.2553, 0.8354, 0.2686], ["S", "1a", 0.4995, 0.3366, 0.3256], ["S", "1a", 0.5268, 0.5812, 0.8986], ["S", "1a", 0.5319, 0.5182, 0.5818], ["S", "1a", 0.5319, 0.9047, 0.5221], ["S", "1a", 0.7441, 0.1652, 0.7287], ["S", "1a", 0.7587, 0.0959, 0.1561], ["S", "1a", 0.7621, 0.7456, 0.0959], ["S", "1a", 0.9937, 0.6654, 0.6683]], "relaxed_in": "r²SCAN", "starting_structure": "a calculated one from the Materials Project"}, "values": {"electron_mass_mₑ": 16, "electron_masses_by_direction_mₑ": {"at 7° from [110]": 12, "at 11° from [10−1]": 14, "at 12° from [1−11]": 30}, "electron_density_of_states_mass_mₑ": 9.4, "effective_density_of_conduction_states_at_300_K_per_cm3": 7.2e+20, "distance_to_the_next_conduction_band_of_its_spin_eV": 1.89, "hole_mass_mₑ": 4.3, "hole_masses_by_direction_mₑ": {"at 19° from the normal to the ab plane": 2.4, "at 10° from [1−10]": 4.3, "at 30° from the normal to the bc plane": 21}, "hole_density_of_states_mass_mₑ": 5.7, "effective_density_of_valence_states_at_300_K_per_cm3": 3.4e+20, "distance_to_the_next_valence_band_of_its_spin_eV": 0.01}, "ground_state": {"method": "r²SCAN", "program": "dft", "energy_above_hull_meV_per_atom": 24, "magnetic_order": "antiferromagnetic"}, "notes_on_the_results": {"notes": ["The gap of these bands, 0.30 eV, is well under HSE06's, 0.80, so their edges may be other states than the real ones, or have other shapes.", "The magnetic cell is twice as large as the crystal's primitive cell. That folds the bands, so the next band can be the same one, brought from another wavevector.", "The remaining notes are on the crystal's structure and ground state.", "The crystal's relaxation began in space group P3 with 23 atoms in the primitive cell, and didn't keep that symmetry.", "In r²SCAN, a gap as narrow as this crystal's is often half the real one, or less."], "on_the_method": {"known_error": "We have no test on magnets or on bands as narrow as its electrons' and holes', whose masses depend strongly on the functional, and whose real carriers often hop as small polarons."}}, "run_times": {"this_property": ["r²SCAN single point with band energies, 9 runs (46 atoms, 48 k-points, spin-polarised): from 54 s (bands at 1 k-point) to 19 min (bands at 160 k-points) on 16 vCPUs, summing to 87 min.", "BoltzTraP2, band interpolation and Boltzmann transport (46 atoms, 12 bands, 495 irreducible k-points): 4 s on 4 vCPUs (AMD EPYC).", "Together these used 23 vCPU-hours."]}}